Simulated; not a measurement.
{"material": "amorphous Dy₀.₇Y₀.₃O₁.₅ on GaN", "family": "amorphous insulators on GaN and silicon carbide", "design": {"channel": "GaN", "host": "Dy", "guest": "Y", "share": 0.3, "nitrogen": 0}, "what": "one cell of amorphous Dy₀.₇Y₀.₃O₁.₅", "formula": "Dy28Y12O60", "method": "Quenched from the melt with the learned potential PET-MAD, which also gave the vibrations, and relaxed with its cell in r²SCAN (our DFT code). The gap with vibrations is from one snapshot, so its difference from the gap at rest is noisy. A gap is at Γ. It passes over one filled level for every 20 anions, and up to as many empty ones that are spread over fewer than ten atoms. The optical permittivity is from r²SCAN in VASP.", "check_against_measurements": {"summary": "Barriers for holes were compared with 18 photoemission values from three groups, mostly of simple oxides on GaN. A change of insulator within one group's values was 0.63 eV off, against 1.03 eV for predicting no change, but among the metal oxides alone it was hardly better than predicting no change. Barriers for electrons failed the same check (1.6 eV off, no better than no change), and oxynitrides, the interface's own dipole and the other properties are unchecked.", "properties": {"barrier for holes": {"bar": "missed, with an error in a change of 0.63 eV, where 0.5 was allowed and predicting no change gives 1.03", "least_change_taken_as_resolved": "0.65 eV"}}, "failed": {"barrier for electrons": "an error in a change of 1.63 eV, against a bar of 0.50 and 1.60 for predicting no change"}}, "known_limit": "Against 12 measured cases on GaN and SiC, ten of this method's conduction edges were within about 0.8 eV, as often high as low. MgO's was about 3 eV too low, and that of an oxide of Al and Ti 1.5 eV too high. So a change in the barrier for electrons between insulators was no better than predicting none. Where our DFT code holds a lanthanide's 4f shell in the core, it uses pslibrary's PAW files with an added f projector. That projector was set by agreement with VASP, so a repeat in VASP isn't wholly independent.", "caveats": ["The learned potential treated Dy as Y. DFT has Dy with its 4f shell in the core, so the edges leave out any 4f levels.", "By our own rule, a cell is partly crystallised if its cations' strongest Bragg peak is over half a perfect crystal's. Glassy ones have 0.15 to 0.4 of it, and some lie between.", "The hybrid's gaps of these glasses can miss those of real films by about 2 eV either way. Silica's is 9.9 eV against a measured 8.9 (Afanas'ev and Stesmans, 2000), and MgO's barriers on GaN are 2.3 eV for holes and 0.1 for electrons, against a measured 1.2 and 2.8 (Supardan and colleagues, 2019)."], "quench_ps": 13.8, "partly_crystallised": true, "density_g_cm3": 7.278, "optical_permittivity_zz": 3.792, "gap_ev": {"r2scan": 3.307, "hse06": 4.288, "dielectric_dependent_pbe0": 5.132, "dielectric_dependent_pbe0_with_vibrations": 5.084}, "cations": {"Dy": {"anions_around": 6.0, "median_bond_angstrom": 2.279}, "Y": {"anions_around": 5.917, "median_bond_angstrom": 2.288}}, "largest_force_left_ev_angstrom": 0.029, "structure_from_learned_potential": {"lattice_angstrom": [[11.443, 0.0, 0.0], [0.0, 11.443, 0.0], [0.0, 0.0, 11.443]], "sites_fractional": [["Dy", 0.2356, 0.5609, 0.4375], ["Dy", 0.6637, 0.5413, 0.6285], ["Dy", 0.6797, 0.0761, 0.6431], ["Y", 0.3602, 0.5798, 0.7049], ["Dy", 0.5796, 0.1116, 0.3084], ["O", 0.4358, 0.9611, 0.9093], ["O", 0.5141, 0.9405, 0.6792], ["Dy", 0.413, 0.8382, 0.236], ["O", 0.1137, 0.4686, 0.0075], ["O", 0.2021, 0.7052, 0.8071], ["O", 0.9524, 0.8947, 0.557], ["O", 0.2807, 0.6911, 0.5722], ["O", 0.3395, 0.4399, 0.5499], ["Dy", 0.3925, 0.0868, 0.7497], ["O", 0.8439, 0.1579, 0.589], ["O", 0.1245, 0.9642, 0.9942], ["O", 0.0112, 0.9595, 0.2437], ["O", 0.2364, 0.2037, 0.8162], ["Y", 0.4974, 0.6021, 0.0174], ["O", 0.0196, 0.2355, 0.1567], ["Y", 0.6879, 0.8636, 0.1531], ["O", 0.0632, 0.1839, 0.6552], ["Dy", 0.9759, 0.8465, 0.0691], ["O", 0.8253, 0.425, 0.6072], ["Dy", 0.2256, 0.5906, 0.1364], ["O", 0.7382, 0.2164, 0.7939], ["Dy", 0.0625, 0.5825, 0.8396], ["Dy", 0.5329, 0.8381, 0.5187], ["O", 0.8269, 0.9742, 0.066], ["O", 0.5422, 0.4942, 0.2094], ["O", 0.6452, 0.737, 0.0047], ["O", 0.5308, 0.2373, 0.1415], ["O", 0.6248, 0.4261, 0.4685], ["Y", 0.4848, 0.3013, 0.5348], ["O", 0.3536, 0.7318, 0.0723], ["Dy", 0.9513, 0.3526, 0.017], ["Dy", 0.7798, 0.2945, 0.4509], ["Y", 0.8071, 0.0969, 0.9231], ["O", 0.4476, 0.6961, 0.8433], ["O", 0.3267, 0.1757, 0.5855], ["Dy", 0.9003, 0.2876, 0.7207], ["O", 0.2877, 0.6996, 0.3036], ["O", 0.9069, 0.4555, 0.8517], ["O", 0.0984, 0.424, 0.5116], ["O", 0.4214, 0.2264, 0.3599], ["Dy", 0.288, 0.8329, 0.9113], ["Dy", 0.613, 0.5898, 0.3626], ["Dy", 0.3064, 0.0709, 0.426], ["O", 0.535, 0.1966, 0.6919], ["O", 0.1561, 0.1615, 0.361], ["Dy", 0.0654, 0.3253, 0.3302], ["O", 0.7144, 0.6828, 0.7594], ["O", 0.5843, 0.7681, 0.2997], ["Dy", 0.5804, 0.8346, 0.8348], ["O", 0.9927, 0.6714, 0.6711], ["O", 0.9334, 0.722, 0.9185], ["O", 0.7422, 0.9864, 0.3043], ["O", 0.2815, 0.216, 0.1], ["O", 0.2223, 0.4487, 0.2728], ["Dy", 0.1471, 0.8062, 0.6322], ["Dy", 0.924, 0.6024, 0.2455], ["Y", 0.4334, 0.106, 0.0465], ["O", 0.842, 0.7665, 0.2124], ["O", 0.5233, 0.4533, 0.7142], ["O", 0.7908, 0.2354, 0.0505], ["O", 0.7943, 0.6472, 0.4304], ["Dy", 0.8595, 0.12, 0.2153], ["Y", 0.137, 0.8269, 0.3233], ["Dy", 0.0125, 0.0777, 0.5036], ["Y", 0.5837, 0.3211, 0.8341], ["O", 0.6285, 0.1704, 0.4832], ["O", 0.2251, 0.9451, 0.751], ["O", 0.9298, 0.1916, 0.3789], ["O", 0.3601, 0.4711, 0.0481], ["O", 0.4611, 0.961, 0.3956], ["O", 0.9101, 0.4413, 0.3524], ["O", 0.2686, 0.961, 0.2411], ["O", 0.4404, 0.2299, 0.9056], ["O", 0.174, 0.9348, 0.4828], ["Dy", 0.6778, 0.3666, 0.1362], ["Dy", 0.1464, 0.0871, 0.1677], ["Dy", 0.2076, 0.3171, 0.6372], ["Y", 0.7824, 0.5985, 0.9355], ["O", 0.7513, 0.9496, 0.8012], ["O", 0.9677, 0.1935, 0.8877], ["O", 0.0552, 0.6657, 0.4033], ["O", 0.6312, 0.4683, 0.9609], ["O", 0.5313, 0.9785, 0.1538], ["O", 0.84, 0.4962, 0.1026], ["Dy", 0.8262, 0.8438, 0.4051], ["Dy", 0.9483, 0.5485, 0.5206], ["O", 0.5394, 0.6499, 0.5333], ["Dy", 0.1091, 0.0791, 0.823], ["Y", 0.8466, 0.8094, 0.7024], ["Y", 0.2643, 0.3462, 0.9417], ["Y", 0.39, 0.3485, 0.2149], ["O", 0.7146, 0.8752, 0.5571], ["O", 0.7232, 0.2441, 0.2756], ["O", 0.2217, 0.4546, 0.7776], ["O", 0.0734, 0.7054, 0.1573]]}, "structure_after_r2scan": {"lattice_angstrom": [[11.789, 0.018, 0.029], [0.018, 10.866, -0.009], [0.029, -0.009, 11.714]], "sites_fractional": [["Dy", 0.2321, 0.5589, 0.4361], ["Dy", 0.6678, 0.5476, 0.6195], ["Dy", 0.6785, 0.0777, 0.6449], ["Y", 0.3605, 0.582, 0.7004], ["Dy", 0.5792, 0.114, 0.3074], ["O", 0.4432, 0.9622, 0.9049], ["O", 0.5148, 0.9339, 0.6798], ["Dy", 0.4074, 0.8382, 0.2384], ["O", 0.1162, 0.4669, 0.0032], ["O", 0.2046, 0.706, 0.8035], ["O", 0.9504, 0.8974, 0.5513], ["O", 0.2752, 0.6938, 0.5691], ["O", 0.3359, 0.4418, 0.55], ["Dy", 0.3934, 0.0856, 0.7485], ["O", 0.8429, 0.1553, 0.5883], ["O", 0.1362, 0.9663, 0.9916], ["O", 0.0111, 0.9596, 0.2307], ["O", 0.237, 0.2028, 0.8165], ["Y", 0.4998, 0.6029, 0.0216], ["O", 0.0195, 0.2415, 0.1592], ["Y", 0.6853, 0.8525, 0.1618], ["O", 0.0606, 0.185, 0.6616], ["Dy", 0.9937, 0.855, 0.0556], ["O", 0.8255, 0.422, 0.6063], ["Dy", 0.2238, 0.5937, 0.1365], ["O", 0.7352, 0.215, 0.7979], ["Dy", 0.064, 0.5839, 0.8407], ["Dy", 0.5343, 0.8466, 0.5117], ["O", 0.8297, 0.9564, 0.0676], ["O", 0.5497, 0.5016, 0.2072], ["O", 0.6474, 0.7365, 0.0049], ["O", 0.5329, 0.2371, 0.1435], ["O", 0.6307, 0.428, 0.4646], ["Y", 0.4862, 0.307, 0.5347], ["O", 0.3521, 0.7362, 0.0734], ["Dy", 0.9529, 0.3458, 0.0116], ["Dy", 0.7786, 0.2913, 0.4508], ["Y", 0.8021, 0.0844, 0.9234], ["O", 0.4451, 0.6929, 0.8489], ["O", 0.328, 0.1752, 0.5861], ["Dy", 0.8951, 0.2837, 0.7231], ["O", 0.2771, 0.6996, 0.3], ["O", 0.9114, 0.4514, 0.8498], ["O", 0.0999, 0.4203, 0.5075], ["O", 0.4242, 0.2343, 0.3609], ["Dy", 0.3, 0.8284, 0.9071], ["Dy", 0.634, 0.595, 0.354], ["Dy", 0.303, 0.0773, 0.424], ["O", 0.5337, 0.199, 0.6891], ["O", 0.1549, 0.1669, 0.3556], ["Dy", 0.0603, 0.3303, 0.3301], ["O", 0.7115, 0.6776, 0.7656], ["O", 0.5692, 0.7703, 0.3045], ["Dy", 0.5844, 0.8305, 0.8322], ["O", 0.9987, 0.674, 0.6762], ["O", 0.9408, 0.7152, 0.9281], ["O", 0.7424, 0.9827, 0.2985], ["O", 0.2897, 0.2152, 0.0984], ["O", 0.2195, 0.4468, 0.27], ["Dy", 0.1475, 0.8096, 0.6349], ["Dy", 0.9287, 0.5943, 0.2347], ["Y", 0.439, 0.105, 0.0435], ["O", 0.7919, 0.7134, 0.2659], ["O", 0.522, 0.4585, 0.7044], ["O", 0.797, 0.2264, 0.0538], ["O", 0.7955, 0.672, 0.516], ["Dy", 0.8618, 0.1167, 0.2131], ["Y", 0.1315, 0.8315, 0.3241], ["Dy", 0.0131, 0.0829, 0.508], ["Y", 0.5807, 0.3263, 0.8271], ["O", 0.6276, 0.1673, 0.482], ["O", 0.2341, 0.9467, 0.7494], ["O", 0.9294, 0.1886, 0.3772], ["O", 0.3602, 0.4737, 0.0547], ["O", 0.4541, 0.9673, 0.3901], ["O", 0.8993, 0.4517, 0.3591], ["O", 0.2639, 0.9645, 0.2479], ["O", 0.4403, 0.235, 0.9029], ["O", 0.1679, 0.9409, 0.4837], ["Dy", 0.6806, 0.3641, 0.1312], ["Dy", 0.1518, 0.0949, 0.1668], ["Dy", 0.2077, 0.318, 0.6386], ["Y", 0.7838, 0.5972, 0.9305], ["O", 0.7487, 0.9427, 0.7931], ["O", 0.9606, 0.1767, 0.8873], ["O", 0.047, 0.665, 0.3981], ["O", 0.6325, 0.4655, 0.9613], ["O", 0.533, 0.9722, 0.1526], ["O", 0.8434, 0.491, 0.0952], ["Dy", 0.8248, 0.8484, 0.4142], ["Dy", 0.9501, 0.5516, 0.5261], ["O", 0.5448, 0.6527, 0.5212], ["Dy", 0.1114, 0.076, 0.8212], ["Y", 0.8369, 0.7994, 0.679], ["Y", 0.2696, 0.3494, 0.9406], ["Y", 0.394, 0.354, 0.2141], ["O", 0.709, 0.8966, 0.5487], ["O", 0.7251, 0.2456, 0.2745], ["O", 0.2293, 0.4552, 0.777], ["O", 0.0683, 0.7093, 0.1583]]}, "run_times": ["r²SCAN and HSE06 on the channel's crystal in our DFT code (4 atoms): 11 s on 16 vCPUs (Intel Xeon).", "melt, quench and vibrations of the glass with PET-MAD, 6 runs (100 atoms): 1,499 to 1,558 s each on 4 vCPUs (AMD EPYC).", "r²SCAN relaxation of the glass in our DFT code, 6 runs (100 atoms): 156 to 472 s each on 16 vCPUs (Intel Xeon).", "levels of the glass in our DFT code, once with HSE06 and twice with dielectric-dependent PBE0, 6 runs (100 atoms): 427 to 939 s each on 16 vCPUs (Intel Xeon).", "melt and quench of the insulator on the channel with PET-MAD, 10 runs (277 atoms): 1,023 to 1,332 s each on 16 vCPUs (AMD EPYC, Intel Xeon).", "r²SCAN relaxation of the stack in our DFT code, 10 runs (367 atoms): 448 to 1,410 s each on 16 vCPUs (Intel Xeon)."]}